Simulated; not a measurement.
{"formula": "In3AlP4", "space_group": "P-43m", "property": "point defect", "of": {"defect": "O on P's site"}, "method": {"name": "r²SCAN supercell at one k-point, searched from several starting structures in PBEsol, corrected for its size, and set against HSE06's band edges", "program": "VASP 6.6.1, with our DFT code for the band edges and the permittivity, and pydefect 0.10.1 for the correction", "known_error": "Twenty donors' levels were 0.15 eV from measured ones on average, but the seven deeper than 0.1 eV were 0.4 off and the worst 1.4; formation energies were 0.5 eV off for Schottky and Frenkel pairs, nearly all in halides, and a like calculation of neutral oxygen vacancies was 0.8 eV off."}, "notes": ["O₂ is taken as no richer than at 1000 K and 1 bar, and all else is at 0 K.", "Only the nearest neighbours are listed, so longer bonds may be left out.", "The remaining notes are on the crystal's structure and ground state.", "The gap in r²SCAN is typically 20 to 30% too narrow, by our tests."], "caution": "Some of these results are doubtful; see the notes after them.", "values": {"host_band_gap_eV": 2.0, "stable_charges": null, "transition_levels": [{"charges": "+1/0", "above_valence_band_eV": null, "below_conduction_band_eV": null}, {"charges": "0/-1", "above_valence_band_eV": null, "below_conduction_band_eV": null}], "formation_energy_with_fermi_level_at_valence_band_top_eV": {"+1": 2.02, "0": null, "-1": 4.51, "-2": 7.0}, "formation_energy_with_fermi_level_in_mid_gap_eV": null, "growth_for_these_energies": {"favours_the_defect": "most", "chemical_potentials_from_elements_at_0_K_eV": {"O": -5.02, "P": -0.76}, "in_equilibrium_with": ["the phases into which the crystal would decompose, in its place", "elemental In", "solid InP from the Materials Project", "solid Al₂O₃ from the Materials Project"]}, "unpaired_electrons": {"+1": 0, "0": 1, "-1": 0}}, "structure": {"cell": {"a": 5.793}, "sites": [["In", "3c", 0, 0.5, 0.5], ["Al", "1a", 0, 0, 0], ["P", "4e", 0.2386, 0.2386, 0.2386]], "relaxed_in": "r²SCAN", "starting_structure": "a calculated one from the Alexandria database"}, "ground_state": {"method": "r²SCAN", "program": "our DFT code", "energy_above_hull_meV_per_atom": 9, "magnetic_order": "none"}, "notes_on_the_results": {"notes": ["Charges from +1 to −3 were calculated, in a supercell of 48 atoms whose images lie 10.0 Å apart. There, at one mean-value k-point, away from Γ, VASP relaxed 18 defect structures with PBEsol, and then, with r²SCAN, the best at each charge that the defect held. A relaxation stops, often at its first step in the second functional, once it is predicted to gain under 4 meV more in the first or 8 meV in the second, and that gain is counted. One that runs out of steps may have up to 50 meV left. The size correction (after Kumagai and Oba) uses a static permittivity of 11.7.", "Aligned by the mean electrostatic potential, HSE06's valence-band top lies 0.25 eV below r²SCAN's, and its conduction-band bottom 0.06 eV above r²SCAN's, whose gap is 1.69 eV with the supercell's settings. Unless it is said below, a deep level stays put while those edges move, so its depth changes by that edge's shift.", "The charges' crossing (+1/−1) lies 1.25 eV above the valence-band top.", "At a charge of +1, it has 1 Al at 1.88 Å and 3 In at 2.45 Å, where P had 1 Al at 2.39 Å and 3 In at 2.55 Å. At a charge of −1, it has 1 Al at 1.77 Å and 3 In at 2.17 to 2.71 Å, where P had 1 Al at 2.39 Å and 3 In at 2.55 Å, and lies 0.7 Å off the site. At a charge of 0 the defect has the localised electron. 25% of its orbital is on one In, with 13% on one O, 14% in all on two more In and 7% on one P nearby. The first In's bond to O, of 2.44 Å, lengthens by 0.19 Å, and its 3 bonds to P, of 2.55 to 2.58 Å, lengthen by between 0.03 and 0.06 Å.", "These energies put the crystal 9 meV per atom above its competing phases of other formulas, which is within the functional's error, so it is taken as level with them, which narrows the chemical potentials' range or fixes them.", "The following capture's numbers are only for information, and aren't settled, since the energy of one of its two charges isn't. At a charge of 0 the defect can capture a hole from the valence-band top, which frees 1.19 eV. The atoms then move, by 3.2 amu^½ Å in mass-weighted distance, and give 0.40 eV to phonons, so the emission peaks at 0.79 eV. Of that relaxation, 0.05 eV is the correction for the cell's size, mostly for the ions' polarisation beyond it. The motion and its forces are only those within the cell. By the forces that set off that motion, the phonons' mean energy is 30 meV, and so the Huang–Rhys factor is 13. That makes the band 0.26 eV wide at half its height in the cold, and 0.36 eV at 300 K. The two states' parabolas cross 0.39 eV up, which is the classical barrier to capture without light. Any error in HSE06's gap passes into these energies.", "At a charge of 0 the electron is loosely trapped. In our tests such ones came out up to 1.1 eV deeper than in HSE06, so that charge's energy and levels aren't settled. That charge may be the lowest in mid-gap, so the energy there isn't settled.", "These numbers aren't settled, and are only for information. The charges that came out stable are +1, 0 and −1. With the Fermi level at the valence-band top, the formation energy came out at 3.21 eV at a charge of 0. A localised carrier's energy is from an orbital of the distorted cell without it, and moves with its band edge from r²SCAN to HSE06. Counted from the valence-band top, the runs put the level (+1/0) at 1.19 eV and the level (0/−1) at 1.30 eV. In mid-gap the formation energy came out at 3.02 eV.", "With the Fermi level at the valence-band top, the formation energy is 9.57 eV at a charge of −3. By these runs that charge is never stable, and in a larger cell the defect may not keep it."]}, "run_times": {"this_property": ["Our DFT code, r²SCAN single point (8 atoms, 54 k-points): 5 s on 4 vCPUs (AMD EPYC).", "Our DFT code, HSE06 single point with band energies (8 atoms, 54 k-points, bands at 1 k-point): 16 s on 16 vCPUs (AMD EPYC).", "Our DFT code, r²SCAN single point with band energies (8 atoms, 5×5×5 k-mesh, bands at 4 k-points): 6 s on 4 vCPUs (AMD EPYC).", "Our DFT code, r²SCAN DFPT Γ-point phonons, permittivity and Born charges with their ground state (8 atoms, 5×5×5 k-mesh, further k-points of its own for the field's response): 20 s on 16 vCPUs (AMD EPYC).", "pydefect, finite-size charge corrections, 22 runs: 1 to 3 s each on 4 vCPUs, summing to 49 s.", "Its runs, timed or not, include those on the perfect crystal, and any on an element, but not those behind its hull of competing phases."]}}